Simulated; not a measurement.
{"material": "amorphous SiO₂/largely crystalline HfO₂ with an oxide layer of 50% Dy and 50% La, at 3.6×10¹⁴ cations/cm²", "family": "thinner and thicker dipole layers between amorphous silica and largely crystalline hafnia", "design": {"dopant": "La", "codopant": "Dy", "share": 50, "cations": 4}, "added_cations_1e14_per_cm2": {"Dy": 1.81, "La": 1.81}, "method": "Learned potentials made this structure. NEP89 quenched the two films, and PET-MAD relaxed them, and then, with every mass set to 25 u, melted the middle of the stack at 5000 K, held it at 3200 K for 4.5 ps, cooled it to 1400 K in 9 ps and then to 100 K, and relaxed it. r²SCAN in our DFT code at 500 eV (PAW, Γ point, dipole correction) then relaxed it for up to 12 steps, towards 0.12 eV/Å. Atoms tagged 0 stayed where the potentials put them, and those tagged 2 moved as one body. The undoped stacks' and crystalline oxides' values were calculated beforehand in our DFT code, with the same PAW files. A threshold shift is the vacuum step of a blank, which is the same stack with a layer of HfO₂, less this stack's. The learned potential is poor for open 4f shells, so it melted Y in place of Dy, and only the DFT relaxation tells the two apart. There Dy is trivalent, with its 4f electrons held in the core, so their levels are left out of the gap. The blank's layer has as many cations as this one. What HSE06 adds to the blank is taken from a blank with eight. No cell was tested for whether bonds still join the silica to the hafnia.", "check_against_measurements": "At this dose the method failed its check. With La, Al and Y, mean shifts from the blank were 0.165 V off, where predicting no shift gives 0.166, though the three came out in the measured order. From the stack with no layer, which wasn't the check's zero, they were 0.05 V off. The measured values were interpolated or scaled from other doses, and the other elements and quantities are unchecked at this one. Measured with Dy alone, in other stacks: about −0.25 V from a 1 nm cap, of which an unknown share reached the interface (Van Elshocht et al., Journal of Vacuum Science and Technology B 27, 209, 2009). Measured with La alone, in other stacks: −55 mV for each 10¹⁴/cm² (Suarez-Segovia et al., IEEE Electron Device Letters), and −0.35 V from a cap of unknown dose (Sato et al., VLSI Symposium 2008).", "limits": "There is no silicon channel, gate metal or fixed charge, and the layer was put at the interface by hand. The potentials have no explicit long-range electrostatics. PET-MAD's energies favour large dipoles more than r²SCAN's do, so it probably exaggerates differences between layers. The slab's free faces can set its gap. The melt's height is fixed by an assumed volume for each oxide, which the added thickness mostly repeats.", "note": "This is one small glass. Its step scatters from glass to glass by 0.6 to 1.2 V, depending on the layer, so only the mean of many is a prediction. A state's shares are as our DFT code divides it among the atoms, and another division would give other shares.", "caution": "Some of these results are doubtful; see the notes after them.", "zero_of_the_shifts": "The blank only adds HfO₂ to HfO₂, which should shift nothing, yet its vacuum step lies 0.21 ± 0.05 V from that of the stack with no layer, for an unknown cause. So the zero of these shifts is unsure by about that much, and those from the blank were mostly more negative than the measured ones.", "threshold_shift_of_all_cells_V": {"mean": -0.312, "standard_error": 0.072, "cells": 128, "mean_from_the_stack_with_no_layer": -0.099}, "r2SCAN": {"vacuum_step_hafnia_less_silica_eV": -0.361, "slab_gap_eV": 4.072, "highest_filled_state_shares": {"O": 0.96, "Si": 0.0, "Hf": 0.04, "La": 0.0, "Dy": 0.0}, "lowest_empty_state_shares": {"O": 0.45, "Si": 0.05, "Hf": 0.16, "La": 0.33, "Dy": 0.01}, "threshold_shift_V": -1.345, "largest_force_left_eV_per_angstrom": 0.083, "dopants": {"Dy": {"effective_coordination_number": 5.79, "oxygen_bond_angstrom": 2.296, "share_of_its_oxygens_on_Si": 0.18, "share_of_its_oxygens_on_Hf": 0.82}, "La": {"effective_coordination_number": 4.62, "oxygen_bond_angstrom": 2.392, "share_of_its_oxygens_on_Si": 0.55, "share_of_its_oxygens_on_Hf": 0.45}}, "Si_O_Si_bridges": 45, "oxygens_on_one_Si": 6, "O_O_bonds": 0}, "structure_from_the_learned_potentials": {"cell_angstrom": [10.5, 10.5, 28.0], "elements": "O O O O O Si Si O Si Si Si Si O O O O O O Si O O O Si O Si Si O Si Si O O O O O O Si O O O O Si O O O O Si Si Si O O O Si Si Si O O O O O O O Si O O O Si O O Si Si O O Hf Hf O Hf Hf O Hf O O O O O Hf O O O O Hf O O Hf Hf Hf Hf Hf O Hf O O Hf Hf O O O O O O O O Hf O O Hf O Hf O O O O O Hf O O Hf O O O O O Hf O O O O Hf O Hf O O O Hf O La La O O Dy O Dy O O O", "tags": "1110001010101101001111000100110001011100111010110101001111011100011100002121211222111211111221211111222121112222222222212111111221222111211212221111111111", "positions_angstrom": [[7.454, 0.599, 9.873], [1.326, 7.974, 9.666], [8.846, 8.736, 15.605], [3.056, 2.138, 5.25], [9.836, 2.84, 7.543], [6.588, 8.017, 8.499], [9.308, 5.85, 12.587], [6.633, 6.939, 7.295], [2.359, 9.214, 9.867], [5.746, 5.693, 6.807], [5.695, 3.349, 11.262], [9.728, 3.36, 5.988], [9.405, 9.598, 10.444], [3.532, 0.08, 13.291], [7.892, 8.933, 8.345], [1.527, 10.368, 10.581], [4.562, 0.267, 6.417], [6.863, 2.815, 7.483], [6.678, 6.239, 11.136], [2.26, 2.096, 11.726], [6.702, 2.194, 11.883], [6.522, 7.212, 9.87], [1.737, 2.535, 6.083], [1.404, 1.349, 7.16], [3.181, 6.99, 6.663], [1.84, 6.52, 9.186], [0.522, 5.616, 8.492], [4.098, 9.515, 7.284], [9.538, 10.136, 11.972], [4.678, 8.496, 13.274], [2.936, 9.624, 8.435], [5.341, 8.984, 8.173], [10.031, 4.957, 6.113], [7.999, 0.095, 12.471], [1.696, 6.51, 6.262], [1.078, 1.346, 10.983], [3.5, 8.886, 10.967], [2.848, 6.744, 12.923], [3.284, 7.019, 8.297], [5.412, 4.876, 8.169], [4.222, 9.652, 12.193], [0.539, 1.97, 9.603], [6.631, 4.626, 10.95], [1.871, 3.975, 6.852], [4.402, 3.492, 12.21], [6.883, 3.196, 5.888], [1.836, 5.792, 12.087], [2.935, 3.076, 12.847], [3.531, 8.483, 6.161], [1.925, 4.356, 12.776], [0.426, 2.668, 5.128], [4.453, 6.861, 13.253], [5.512, 3.273, 8.283], [0.095, 1.511, 8.115], [0.357, 6.461, 12.341], [8.114, 6.638, 11.776], [2.246, 5.692, 10.515], [9.038, 6.169, 14.154], [6.562, 4.777, 5.758], [5.527, 10.324, 11.503], [10.229, 9.199, 13.011], [8.565, 10.13, 9.154], [9.449, 0.382, 8.017], [4.343, 6.039, 6.083], [8.344, 2.953, 5.28], [6.873, 0.652, 11.383], [5.32, 2.769, 9.798], [5.336, 6.471, 11.968], [0.892, 5.282, 6.953], [4.426, 1.811, 6.041], [4.299, 2.592, 7.464], [5.72, 2.302, 5.193], [7.451, 1.789, 22.442], [2.092, 2.987, 16.192], [2.198, 0.646, 22.862], [0.55, 5.365, 18.632], [3.95, 1.796, 22.442], [5.634, 0.556, 19.214], [0.493, 0.508, 18.776], [2.195, 5.899, 22.87], [0.447, 3.049, 20.863], [9.198, 8.339, 22.811], [2.34, 4.744, 19.198], [2.483, 8.583, 15.515], [3.818, 1.007, 18.499], [5.702, 0.645, 22.865], [2.982, 2.619, 14.375], [0.166, 2.56, 15.257], [0.447, 9.68, 17.338], [6.086, 2.764, 16.003], [9.497, 1.834, 18.452], [0.445, 5.574, 21.055], [3.945, 7.049, 22.439], [4.245, 9.758, 15.103], [9.198, 9.707, 21.333], [3.987, 5.226, 17.96], [7.566, 1.004, 18.957], [5.572, 4.74, 19.265], [7.316, 4.923, 18.315], [7.541, 6.747, 17.591], [9.195, 5.897, 22.872], [0.447, 1.792, 22.443], [5.699, 9.71, 21.337], [7.472, 10.131, 17.496], [5.697, 5.901, 22.869], [2.299, 9.99, 19.201], [7.147, 2.673, 17.827], [0.504, 4.009, 17.255], [7.45, 0.324, 21.044], [5.697, 3.088, 22.817], [9.199, 3.084, 22.825], [2.197, 9.713, 21.333], [2.194, 8.34, 22.805], [0.447, 8.3, 20.852], [7.448, 7.046, 22.442], [0.447, 0.327, 21.047], [9.197, 4.456, 21.35], [7.457, 3.047, 20.863], [5.694, 8.342, 22.811], [3.752, 10.106, 17.099], [3.948, 8.301, 20.853], [9.363, 4.325, 12.165], [9.367, 2.89, 16.76], [8.35, 4.522, 16.487], [1.853, 1.74, 17.888], [7.363, 10.122, 15.573], [3.551, 7.116, 17.952], [7.452, 8.296, 20.855], [3.947, 5.574, 21.056], [5.93, 8.77, 15.452], [3.951, 0.327, 21.049], [5.698, 4.462, 21.347], [2.2, 3.087, 22.817], [4.21, 2.437, 17.124], [9.193, 4.778, 19.202], [0.551, 7.112, 17.661], [0.446, 7.048, 22.439], [4.984, 6.209, 14.561], [2.3, 8.57, 17.522], [9.196, 0.641, 22.863], [9.165, 10.012, 19.313], [7.45, 5.573, 21.056], [2.195, 4.46, 21.346], [3.95, 3.049, 20.86], [8.75, 2.722, 13.521], [0.309, 7.864, 14.658], [5.591, 0.85, 15.258], [2.838, 4.748, 16.425], [8.998, 8.38, 17.797], [10.262, 1.14, 11.957], [6.985, 5.995, 15.347], [5.732, 4.752, 16.781], [8.053, 1.634, 15.579], [6.783, 3.767, 14.43]]}, "structure_after_r2SCAN": {"cell_angstrom": [10.5, 10.5, 28.0], "elements": "O O O O O Si Si O Si Si Si Si O O O O O O Si O O O Si O Si Si O Si Si O O O O O O Si O O O O Si O O O O Si Si Si O O O Si Si Si O O O O O O O Si O O O Si O O Si Si O O Hf Hf O Hf Hf O Hf O O O O O Hf O O O O Hf O O Hf Hf Hf Hf Hf O Hf O O Hf Hf O O O O O O O O Hf O O Hf O Hf O O O O O Hf O O Hf O O O O O Hf O O O O Hf O Hf O O O Hf O La La O O Dy O Dy O O O", "tags": "1110001010101101001111000100110001011100111010110101001111011100011100002121211222111211111221211111222121112222222222212111111221222111211212221111111111", "positions_angstrom": [[7.496, 0.604, 9.87], [1.348, 7.978, 9.678], [9.105, 8.763, 15.639], [3.056, 2.138, 5.25], [9.836, 2.84, 7.543], [6.588, 8.017, 8.499], [9.385, 5.907, 12.604], [6.633, 6.939, 7.295], [2.39, 9.215, 9.882], [5.746, 5.693, 6.807], [5.766, 3.35, 11.241], [9.728, 3.36, 5.988], [9.448, 9.584, 10.424], [3.647, 0.037, 13.329], [7.892, 8.933, 8.345], [1.57, 10.391, 10.567], [4.562, 0.267, 6.417], [6.863, 2.815, 7.483], [6.724, 6.226, 11.125], [2.306, 2.12, 11.716], [6.772, 2.2, 11.864], [6.562, 7.227, 9.875], [1.737, 2.535, 6.083], [1.404, 1.349, 7.16], [3.181, 6.99, 6.663], [1.85, 6.52, 9.197], [0.522, 5.616, 8.492], [4.098, 9.515, 7.284], [9.596, 10.136, 11.947], [4.845, 8.468, 13.226], [2.936, 9.624, 8.435], [5.341, 8.984, 8.173], [10.031, 4.957, 6.113], [8.06, 0.084, 12.45], [1.696, 6.51, 6.262], [1.128, 1.368, 10.966], [3.535, 8.889, 10.976], [2.938, 6.762, 12.936], [3.284, 7.019, 8.297], [5.412, 4.876, 8.169], [4.302, 9.629, 12.196], [0.569, 1.988, 9.588], [6.704, 4.616, 10.891], [1.871, 3.975, 6.852], [4.473, 3.499, 12.18], [6.883, 3.196, 5.888], [1.917, 5.813, 12.099], [3.017, 3.087, 12.836], [3.531, 8.483, 6.161], [2.017, 4.376, 12.787], [0.426, 2.668, 5.128], [4.56, 6.841, 13.241], [5.512, 3.273, 8.283], [0.095, 1.511, 8.115], [0.443, 6.493, 12.33], [8.14, 6.643, 11.802], [2.293, 5.702, 10.516], [9.158, 6.256, 14.163], [6.562, 4.777, 5.758], [5.574, 10.336, 11.473], [10.315, 9.218, 12.977], [8.584, 10.117, 9.155], [9.449, 0.382, 8.017], [4.343, 6.039, 6.083], [8.344, 2.953, 5.28], [6.926, 0.655, 11.385], [5.344, 2.754, 9.79], [5.342, 6.401, 11.905], [0.892, 5.282, 6.953], [4.426, 1.811, 6.041], [4.299, 2.592, 7.464], [5.72, 2.302, 5.193], [7.741, 1.721, 22.441], [2.308, 2.963, 16.201], [2.488, 0.578, 22.86], [0.815, 5.341, 18.642], [4.241, 1.728, 22.441], [5.91, 0.52, 19.2], [0.76, 0.478, 18.787], [2.486, 5.831, 22.868], [0.738, 2.981, 20.862], [9.488, 8.271, 22.81], [2.596, 4.691, 19.199], [2.716, 8.552, 15.52], [4.089, 0.956, 18.493], [5.993, 0.577, 22.864], [3.118, 2.607, 14.349], [0.367, 2.545, 15.246], [0.713, 9.654, 17.346], [6.327, 2.752, 16.025], [9.768, 1.791, 18.43], [0.736, 5.506, 21.054], [4.236, 6.981, 22.438], [4.491, 9.722, 15.104], [9.489, 9.639, 21.332], [4.244, 5.192, 17.994], [7.838, 0.989, 18.981], [5.852, 4.706, 19.266], [7.583, 4.913, 18.306], [7.779, 6.735, 17.565], [9.486, 5.829, 22.871], [0.738, 1.724, 22.441], [5.99, 9.642, 21.335], [7.738, 10.127, 17.5], [5.988, 5.833, 22.868], [2.578, 9.953, 19.195], [7.418, 2.652, 17.832], [0.749, 3.996, 17.249], [7.741, 0.256, 21.043], [5.988, 3.019, 22.815], [9.489, 3.016, 22.824], [2.488, 9.645, 21.332], [2.485, 8.272, 22.804], [0.738, 8.232, 20.851], [7.739, 6.978, 22.44], [0.738, 0.259, 21.046], [9.488, 4.388, 21.349], [7.748, 2.979, 20.862], [5.985, 8.274, 22.81], [4.03, 10.051, 17.092], [4.239, 8.233, 20.852], [9.437, 4.38, 12.186], [9.602, 2.882, 16.76], [8.557, 4.492, 16.449], [2.121, 1.694, 17.871], [7.598, 10.117, 15.589], [3.779, 7.076, 17.966], [7.743, 8.228, 20.854], [4.237, 5.505, 21.055], [6.196, 8.735, 15.389], [4.242, 0.259, 21.048], [5.988, 4.393, 21.346], [2.49, 3.019, 22.816], [4.486, 2.391, 17.13], [9.46, 4.745, 19.186], [0.793, 7.088, 17.679], [0.737, 6.98, 22.438], [5.145, 6.198, 14.529], [2.552, 8.544, 17.525], [9.487, 0.572, 22.862], [9.44, 9.978, 19.315], [7.74, 5.505, 21.054], [2.486, 4.392, 21.344], [4.24, 2.981, 20.859], [8.894, 2.728, 13.518], [0.52, 7.919, 14.64], [5.816, 0.818, 15.261], [3.122, 4.686, 16.449], [9.258, 8.362, 17.803], [10.307, 1.145, 11.924], [7.155, 6.017, 15.368], [5.977, 4.733, 16.792], [8.27, 1.628, 15.565], [6.954, 3.754, 14.418]]}, "notes_on_the_results": {"known_limit": "Where our DFT code holds a lanthanide's 4f shell in the core, it uses pslibrary's PAW files with an added f projector. That projector was set by agreement with VASP, so a repeat in VASP isn't wholly independent. "}, "run_times": ["melt and quench of 2 cells with the learned potential PET-MAD, 64 runs (154 atoms): 1,974 to 5,751 s each on 4 vCPUs (AMD EPYC, Intel Xeon).", "r²SCAN relaxation in our DFT code, 128 runs (154 atoms): 101 to 719 s each on 16 vCPUs (AMD EPYC, Intel Xeon).", "HSE06 single point in our DFT code, 4 runs (154 atoms): 476 to 935 s each on 16 vCPUs (AMD EPYC, Intel Xeon)."]}